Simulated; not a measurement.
{"formula": "ZnRhF6", "space_group": "R-3", "property": "a calculation that gave no result", "of": {"calculation": "magnetocrystalline anisotropy", "settings": {"functional": "r2SCAN", "self-consistent": false}}, "method": {"name": "magnetocrystalline anisotropy, for the crystal as relaxed in r²SCAN", "program": "dft"}, "notes": ["The remaining notes are on the crystal's structure and ground state.", "r²SCAN can choose the wrong magnetic order, or give one to a crystal that really has none."], "caution": "The crystal's structure or ground state is in some doubt; see the notes after the results.", "structure": {"cell": {"a": 4.979, "c": 13.662}, "sites": [["Zn", "3a", 0, 0, 0], ["Rh", "3b", 0, 0, 0.5], ["F", "18f", 0.0118, 0.3628, 0.2486]], "relaxed_in": "r²SCAN", "starting_structure": "a calculated one from the Open Quantum Materials Database"}, "ground_state": {"method": "r²SCAN", "program": "dft", "energy_above_hull_meV_per_atom": 0, "magnetic_order": "ferromagnetic", "kind_of_order_is_decided_in_this_method": false}, "notes_on_the_results": {"notes": ["The anisotropy is not settled, since second variation couldn't be solved, and self-consistent runs alone aren't made for an order of so low a symmetry. The finest k-mesh has 180 points, with a smearing of 0.05 eV.", "The remaining notes are on the crystal's structure and ground state.", "The crystal's relaxation began in space group P-1 with 8 atoms in the primitive cell, and ended within 0.03 Å of the higher symmetry of space group R-3.", "The magnetic order is undecided, since the lowest states are too close to rank with confidence.", "The gap depends on the order: in r²SCAN and on the same k-points, another state, with opposed spins and no net moment, has a gap that is 0.06 eV wider.", "Without a U, the gap in r²SCAN of a compound with moments on an open d shell can be several times too narrow.", "The ground state leaves out spin–orbit coupling, which is strong on Rh, and can change or remove the moments, and with them the order and any gap."]}, "run_times": {"this_calculation": ["r²SCAN single point with force-theorem magnetic anisotropy, stopped by an error (8 atoms, 180 k-points, spin-polarised): 11 s on 16 vCPUs (AMD EPYC).", "r²SCAN single point (8 atoms, 180 k-points, spin-polarised): 84 s on 4 vCPUs (Intel Xeon).", "pymatgen, Ewald sums of magnetic dipoles: 1 s on 4 vCPUs (AMD EPYC).", "Together these used 8.6 vCPU-minutes."]}}